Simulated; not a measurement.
{"formula": "C18H48GeSi4", "space_group": "R3", "property": "relaxed structure and formation energy", "method": {"name": "r²SCAN+rVV10", "program": "dft", "known_error": "On molecular and organic crystals with hydrogen in our tests, none with a Hubbard U, it put 14 formation energies 0.1 eV per atom below their measured enthalpies, and made volumes 5% too small, on average. Its competing phases and elements may have used any of our builds. Put on one zero, their energies agreed within 0.13 meV per atom in nine of ten, but about one magnetic run in fifty ended in another state."}, "notes": ["The hull is built from a list of measured and predicted phases of these elements, in the same method. Most of those were relaxed by a learned potential and then loosely by DFT, which in a few left the potential's cell as it was.", "The formation energy leaves out zero-point energy, which matters with so much hydrogen.", "The cohesive energy is relative to free atoms, and not to free molecules.", "An organic compound can lie far above the hull and still keep, since its bonds change only over high barriers.", "The groups are judged by their atoms' distances, and leave out bonds to metals.", "A label such as Si1 counts that element's sites, in the structure's order.", "Our list of phases has no other structure of this formula, so none was compared.", "In a crystal of molecules, the gap in r²SCAN+rVV10 was typically 35 to 45% narrower than by G₀W₀ in our tests."], "structure": {"cell": {"a": 14.235, "c": 10.662}, "sites": [["Ge", "3a", 0, 0, -0.0032], ["Si", "3a", 0, 0, 0.2219], ["Si", "9b", 0.1756, 0.1143, 0.908], ["C", "9b", 0.0038, 0.7493, 0.9772], ["C", "9b", 0.0775, 0.2247, 0.247], ["C", "9b", 0.121, 0.4028, 0.5939], ["C", "9b", 0.1372, 0.0224, 0.2763], ["C", "9b", 0.165, 0.0548, 0.4142], ["C", "9b", 0.1629, 0.1326, 0.7354], ["H", "9b", 0.0067, 0.1123, 0.4774], ["H", "9b", 0.0284, 0.2563, 0.8832], ["H", "9b", 0.0565, 0.8718, 0.718], ["H", "9b", 0.0324, 0.6932, 0.5933], ["H", "9b", 0.042, 0.4393, 0.94], ["H", "9b", 0.0358, 0.5746, 0.6342], ["H", "9b", 0.0871, 0.8514, 0.2989], ["H", "9b", 0.0983, 0.2332, 0.1476], ["H", "9b", 0.0788, 0.6819, 0.7431], ["H", "9b", 0.0939, 0.324, 0.5493], ["H", "9b", 0.0969, 0.3883, 0.6925], ["H", "9b", 0.1129, 0.0558, 0.6872], ["H", "9b", 0.1691, 0.1316, 0.4366], ["H", "9b", 0.1531, 0.4226, 0.1038], ["H", "9b", 0.1619, 0.7387, 0.3591], ["H", "9b", 0.1975, 0.0899, 0.2189]], "relaxed_in": "r²SCAN+rVV10", "before_relaxation": {"source": "a measured one from the Crystallography Open Database", "space_group": "R3", "cell": {"a": 14.714, "c": 10.906}, "sites": [["Ge", "3a", 0, 0, 0], ["Si", "3a", 0, 0, 0.2224], ["Si", "9b", 0.1718, 0.1056, 0.9132], ["C", "9b", 0.0032, 0.7587, 0.9734], ["C", "9b", 0.0772, 0.2188, 0.2445], ["C", "9b", 0.1237, 0.4068, 0.6077], ["C", "9b", 0.1317, 0.0192, 0.2745], ["C", "9b", 0.1614, 0.0542, 0.4099], ["C", "9b", 0.1645, 0.1165, 0.7425], ["H", "9b", 0.0001, 0.1128, 0.4635], ["H", "9b", 0.018, 0.248, 0.9041], ["H", "9b", 0.0249, 0.8807, 0.7234], ["H", "9b", 0.0464, 0.6821, 0.591], ["H", "9b", 0.0591, 0.4576, 0.9373], ["H", "9b", 0.0608, 0.589, 0.6364], ["H", "9b", 0.0875, 0.8626, 0.2864], ["H", "9b", 0.0895, 0.224, 0.1576], ["H", "9b", 0.0885, 0.684, 0.7236], ["H", "9b", 0.1016, 0.3392, 0.5723], ["H", "9b", 0.1104, 0.3993, 0.6944], ["H", "9b", 0.137, 0.0484, 0.706], ["H", "9b", 0.1589, 0.1173, 0.424], ["H", "9b", 0.1693, 0.4356, 0.0925], ["H", "9b", 0.1706, 0.7374, 0.3774], ["H", "9b", 0.1847, 0.0765, 0.2244]]}}, "values": {"formation_energy_eV_per_atom": -0.194, "energy_above_hull_meV_per_atom": 61, "cohesive_energy_eV_per_atom": 4.06, "band_gap_eV": 4.98, "gap_is_direct": false, "least_direct_gap_eV": 5.07, "density_g_per_cm3": 1.2, "volume_Å3_per_atom": 8.78, "magnetic_order": "none", "covalent_groups_of_non_metals_per_formula_unit": {"C9H21Si": 1, "C3H9Si": 3}, "dimensions_of_bonding": 0, "is_polar": true, "nearest_neighbours_Å": {"C–H": 1.09, "Si–C": 1.88, "Ge–Si": 2.39}, "neighbours": {"Ge": "4 Si (3 at 2.39 and 1 at 2.40 Å) [tetrahedron, angles 105 to 113°]", "Si1 and Si2": "3 C at 1.88 to 1.91 Å and 1 Ge at 2.39 to 2.40 Å [SiC₃, with angles of 106, 107, 108 and 111°]", "C1, C3 and C6": "3 H at 1.09 to 1.10 Å and 1 Si at 1.88 Å", "C2 and C5": "3 H at 1.09 to 1.10 Å and 1 C at 1.53 Å", "C4": "1 H at 1.10 Å, 2 C at 1.53 Å (C–C–C 110°) and 1 Si at 1.91 Å", "H1, H2, H3, H4, H5, H6, H7, H8, H9, H10, H11, H12, H13, H14, H15 and H16": "1 C at 1.09 to 1.10 Å"}, "shortest_distances_of_other_pairs_Å": {"Si–Si": 3.81}, "lowest_mixture_of_other_formulas": [{"formula": "CH4", "space_group": "I-43m", "share_of_atoms": 0.845, "formation_energy_eV_per_atom": -0.258, "structure_is_from": "the Materials Project"}, {"formula": "SiC", "space_group": "P6_3mc", "share_of_atoms": 0.113, "formation_energy_eV_per_atom": -0.324, "structure_is_from": "the Materials Project"}, {"formula": "C", "share_of_atoms": 0.028}, {"formula": "Ge", "share_of_atoms": 0.014}], "energy_above_that_mixture_meV_per_atom": 61}, "measured": ["Measured at an unlisted temperature: a = 14.714 Å and c = 10.906 Å (Baumgartner et al., Organometallics, 2005; COD 4076212). The relaxed volume is 8.5% smaller. In the measured cell, the relaxed fractional coordinates put every atom but H within 0.26 Å of its measured place, and every H within 0.55 Å. A measured place of H is often rough, above all where it was found with X-rays, which hardly see H and put it too near the atom that it is bonded to."], "notes_on_the_results": {"notes": ["DFT reaches this structure both by itself and after a learned potential has taken the relaxation's first steps. No distortion of lower symmetry was looked for, except any that an order of spins or orbitals brings, so the crystal may be unstable against one.", "Its volume ends 8% smaller than in the measured structure from which it began. The calculation leaves out thermal and zero-point expansion.", "The strongest bonds, judged by their lengths, form separate GeSi₄C₁₈H₄₈ groups, and the shortest contact between those is H–H at 2.34 Å. Between atoms other than H it is C–C at 3.60 Å.", "The formation energy is relative to diamond Ge, diamond Si, graphite and H₂ molecules.", "No moments survive from a start with parallel spins.", "The band gap is indirect, from a point near k = (1, 0, 0.11) to Γ. The least direct gap lies at Γ. Here k is in the reciprocal axes of the conventional cell."]}, "run_times": {"relaxation_and_ground_state": ["The learned potential PET-MAD, first guess at the structure, which DFT may not use (71 atoms): 35 s on 4 vCPUs (Intel Xeon).", "r²SCAN+rVV10 single point, 2 runs (71 atoms, 3×3×3 k-mesh, spin-polarised): 23 s each on 16 vCPUs (Intel Xeon).", "r²SCAN+rVV10 relaxation, 3 runs (71 atoms): from 20 s (3×3×3 k-mesh, 8 steps) to 28 s (80 k-points, 2 steps) on 16 vCPUs (Intel Xeon), summing to 75 s.", "r²SCAN+rVV10 single point with band energies, 3 runs (71 atoms, 3×3×3 k-mesh): from 14 s (bands at 7 k-points) to 17 s (bands at 10 k-points) on 16 vCPUs (Intel Xeon), summing to 48 s.", "Together these used 47 vCPU-minutes."]}}